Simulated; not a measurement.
{"material": "GaN with Ca on 16.7% of the cation sites and Si on 16.7% of the cation sites, as a (0001) film at 0% biaxial strain", "series": ["GaN with 8 X on cation sites and 8 Si on cation sites, in a cell of 48 formula units, as a film at 0% strain: the element X changes", "GaN with 8 Ca on cation sites and 8 X on cation sites, in a cell of 48 formula units, as a film at 0% strain: the element X changes", "GaN with n Ca on cation sites and n Si on cation sites, in a cell of 48 formula units, as a film at 0% strain: the number n changes", "GaN with 8 Ca on cation sites and 8 Si on cation sites, in a cell of 48 formula units, as a film: the strain changes"], "method": "Plane-wave PAW DFT in our DFT code, with static nuclei, in a neutral periodic cell of 48 formula units, Ga32Ca8Si8N48. Structures were searched with the learned potential PET-MAD, which also proposed the steps, and relaxed on r²SCAN+rVV10's forces at the k-point (¼, ¼, ¼). Values in r²SCAN, PBEsol and LDA are each relaxed again in that functional, on its own lattice, and HSE06's are single points on the r²SCAN+rVV10 structures. Energies, gaps and charges are taken on four k-points that include Γ, after a search for lower electronic states, which also tries spin in the main method, and in the others if the gap is narrow. A gap is between the last filled and the first empty level there, a defect's included. The smooth cutoff is centred at 570 eV, or 510 eV in HSE06. The film is a bulk cell with no surfaces, whose plane is held at this strain from the same composition's stress-free wurtzite phase (positive is tensile). Its height is free. The cations are in one fixed quasi-random arrangement. Coordinations are Hoppe's effective ones, with their weighted bond lengths. The layered structure is the wurtzite's own cell, relaxed with each column's mean buckling held at zero, so it needn't be a minimum. Two cells' levels are lined up by the mean electrostatic potential at their N atoms. There is no vibrational, surface or interface energy.", "known_errors": ["The checks against measurements give mean differences, for r²SCAN+rVV10 unless another method is named. Our marks were set beforehand. A value's is in brackets, and changes between compositions or stresses have to be within 50% of their size, with 80% going the right way.", "The lattice constant a, against AlScN and GaScN films: 0.8% off on 13 values (mark 1%); the changes are 31% off; 9 of 9 go the right way. This met our marks.", "The ratio c/a, against AlScN, AlBN, GaScN and ZnMgO films: 0.9% off on 20 values (mark 1.5%); the changes are 33% off; 12 of 12 go the right way. This met our marks.", "The HSE06 gap, against AlScN, AlBN, AlYN and ZnMgO films: 12% off on 13 values (mark 10%); the changes are 39% off; 7 of 8 go the right way. This missed our marks.", "The dopant's share past which rock salt is lower than wurtzite, against where it first appears in films: 33% off on 4 values (mark 25%). This missed our marks. It's 49% against 35 to 40% in AlScN, 37% against 58% in ZnMgO, and 19% against 30% in AlCrN.", "Other dopants weren't checked, nor the effects of vacancies or strain.", "VASP's r²SCAN+rVV10 differs by 1% on 7 energies (of 339 meV per formula unit on average).", "In undoped crystals, on 33 energies (of 350 meV per formula unit on average), the differences from the RPA are 3% for r²SCAN+rVV10, 5% for r²SCAN, 9% for PBEsol, 6% for LDA and 4% for HSE06.", "A doped cell's stress-free phases are searched twice, the second time harder. So a lower form may remain.", "Another quasi-random arrangement of the dopants changed 36 energies between phases by 5% on average, and 27 meV per formula unit at most."], "energy_over_the_wurtzite_phase_meV_per_formula_unit": {"layered hexagonal (held flat)": {"r²SCAN+rVV10": 502.4, "r²SCAN": 496.4, "PBEsol": 470.4, "LDA": 487.9, "HSE06": 507.9, "methods_agree_on_the_sign": "yes"}}, "lowest_of_these": {"r²SCAN+rVV10": "wurtzite", "r²SCAN": "wurtzite", "PBEsol": "wurtzite", "LDA": "wurtzite", "HSE06": "wurtzite"}, "changes": {"from": "GaN with Ca on 16.7% of the cation sites and Si on 16.7% of the cation sites, stress-free", "the layered hexagonal (held flat) phase's energy over the wurtzite phase's, in meV per formula unit": {"r²SCAN+rVV10": 86.8, "r²SCAN": 78.9, "PBEsol": 91.3, "LDA": 99.8, "HSE06": 88.0, "methods_agree_on_the_sign": "yes"}, "the wurtzite phase's gap, in eV": {"r²SCAN+rVV10": 0.0, "r²SCAN": 0.0, "PBEsol": 0.0, "LDA": 0.0, "HSE06": 0.0, "methods_agree_on_the_sign": "too close to tell"}, "the wurtzite phase's last filled and first empty levels, in eV": {"HSE06": [0.0, 0.0]}}, "phases": {"wurtzite": {"search": "PET-MAD relaxed 17 starts, of which 17 kept this phase, and r²SCAN+rVV10 refined 1.", "r²SCAN+rVV10": {"a_A": 3.233, "c_A": 5.205, "c_over_a": 1.61, "mean_u": 0.3803, "least_and_most_buckling_of_a_column_A": [0.26, 0.82], "volume_per_cation_site_A3": 23.56, "by_element": {"Ga": {"coordination": 3.8, "bond_A": 1.945, "bader_charge_e": 1.64}, "Ca": {"coordination": 4.0, "bond_A": 2.258, "bader_charge_e": 1.45}, "Si": {"coordination": 3.8, "bond_A": 1.774, "bader_charge_e": 3.12}, "N": {"coordination": 3.3, "bond_A": 1.905, "bader_charge_e": -1.86}}, "mean_stress_in_the_plane_GPa": 0.0}, "r²SCAN": {"a_A": 3.241, "c_A": 5.217}, "PBEsol": {"a_A": 3.238, "c_A": 5.211}, "LDA": {"a_A": 3.207, "c_A": 5.162}, "gap_eV": {"r²SCAN+rVV10": 1.79, "r²SCAN": 1.78, "PBEsol": 1.37, "LDA": 1.58, "HSE06": 2.65}}, "layered hexagonal (held flat)": {"r²SCAN+rVV10": {"a_A": 3.233, "c_A": 5.138, "c_over_a": 1.589, "mean_u": 0.5, "least_and_most_buckling_of_a_column_A": [0.0, 0.0], "volume_per_cation_site_A3": 23.26, "by_element": {"Ga": {"coordination": 3.3, "bond_A": 1.885, "bader_charge_e": 1.65}, "Ca": {"coordination": 4.3, "bond_A": 2.241, "bader_charge_e": 1.43}, "Si": {"coordination": 3.7, "bond_A": 1.749, "bader_charge_e": 3.1}, "N": {"coordination": 3.0, "bond_A": 1.857, "bader_charge_e": -1.85}}, "mean_stress_in_the_plane_GPa": -11.9}, "r²SCAN": {"a_A": 3.241, "c_A": 5.199}, "PBEsol": {"a_A": 3.238, "c_A": 5.126}, "LDA": {"a_A": 3.207, "c_A": 5.053}, "gap_eV": {"r²SCAN+rVV10": 1.48, "r²SCAN": 1.46, "PBEsol": 1.09, "LDA": 1.26, "HSE06": 2.25}, "last_filled_and_first_empty_levels'_shifts_from_the_wurtzite_phase_eV": {"HSE06": [0.05, -0.35]}}}, "r²SCAN+rVV10_structure_of_the_wurtzite_phase": {"cell_A": [[9.7, 0.0, 0.0], [0.0, 11.2, 0.0], [0.0, 0.0, 10.41]], "fractional_positions": {"Ga": "0.9969 0.9956 0.9998; 0.1754 0.2461 0.0009; 0.0030 0.1572 0.2492; 0.0006 0.9960 0.5002; 0.1681 0.2572 0.5011; 0.0007 0.1686 0.7490; 0.1658 0.4214 0.7394; 0.9868 0.6646 0.2496; 0.1643 0.9104 0.2486; 0.0023 0.5000 0.5024; 0.0004 0.6638 0.7467; 0.1539 0.9048 0.7496; 0.3356 0.1598 0.2506; 0.4992 0.4214 0.2542; 0.5014 0.2577 0.4976; 0.3281 0.5021 0.0155; 0.4967 0.7326 0.0037; 0.5092 0.9165 0.2558; 0.5164 0.7519 0.4965; 0.5115 0.9049 0.7528; 0.8409 0.2575 0.9980; 0.6698 0.1698 0.2534; 0.6686 0.0045 0.5045; 0.8381 0.2480 0.4984; 0.6680 0.1789 0.7459; 0.8411 0.4165 0.7457; 0.6702 0.4948 0.0073; 0.8262 0.9160 0.2598; 0.6696 0.4996 0.4972; 0.8340 0.7526 0.5072; 0.6748 0.6626 0.7453; 0.8365 0.9270 0.7473", "Ca": "0.1597 0.4066 0.2405; 0.3263 0.9895 0.9862; 0.3300 0.9940 0.4962; 0.3379 0.1635 0.7438; 0.5063 0.4291 0.7613; 0.3337 0.6921 0.7506; 0.6548 0.0200 0.9902; 0.8249 0.7547 0.9843", "Si": "0.0003 0.4979 0.0000; 0.1640 0.7329 0.0059; 0.1483 0.7456 0.4925; 0.5017 0.2664 0.0117; 0.3346 0.6621 0.2546; 0.3230 0.5014 0.5025; 0.8319 0.4202 0.2471; 0.6685 0.6637 0.2593", "N": "0.9947 0.9896 0.1898; 0.1673 0.2176 0.1804; 0.0040 0.1643 0.4361; 0.1738 0.4280 0.4521; 0.0060 0.0050 0.6851; 0.1473 0.2623 0.6842; 0.0074 0.1668 0.9390; 0.1544 0.4200 0.9593; 0.9641 0.5046 0.1707; 0.1736 0.7336 0.1846; 0.0017 0.6643 0.4368; 0.1413 0.8862 0.4295; 0.0000 0.5024 0.6884; 0.1367 0.7527 0.6559; 0.0277 0.6429 0.9450; 0.1370 0.8727 0.9424; 0.3364 0.9883 0.2145; 0.5057 0.2548 0.1875; 0.3344 0.1907 0.4330; 0.4853 0.4363 0.4426; 0.3303 0.9644 0.7185; 0.5200 0.2541 0.6721; 0.3590 0.1948 0.9580; 0.4952 0.4174 0.9847; 0.3466 0.5190 0.2017; 0.5029 0.7297 0.2084; 0.3106 0.6629 0.4305; 0.5255 0.9067 0.4356; 0.3180 0.5063 0.6652; 0.5332 0.7513 0.6714; 0.3168 0.6644 0.9680; 0.5097 0.8812 0.9345; 0.6705 0.0050 0.2054; 0.8359 0.2694 0.1911; 0.6708 0.1733 0.4372; 0.8403 0.4172 0.4183; 0.6674 0.0083 0.6935; 0.8388 0.2526 0.6866; 0.6576 0.2190 0.9375; 0.8513 0.4270 0.9398; 0.6793 0.5061 0.2055; 0.8121 0.7442 0.2093; 0.6732 0.6613 0.4272; 0.8339 0.9169 0.4481; 0.6985 0.5080 0.6734; 0.8389 0.7538 0.6982; 0.6399 0.6397 0.9271; 0.8417 0.9395 0.9239"}}, "run_times": ["one phase's search with PET-MAD, and its r²SCAN+rVV10 relaxations in our DFT code, 2 runs (96 atoms): 204 to 275 s each on 8 vCPUs (AMD EPYC).", "one phase's r²SCAN+rVV10 relaxations in our DFT code as a clamped film, with starts and steps from PET-MAD (96 atoms): 154 s on 8 vCPUs (Intel Xeon).", "one route's r²SCAN+rVV10 relaxations and elastic bands in our DFT code, with starts and steps from PET-MAD (96 atoms): 1,426 s on 8 vCPUs (AMD EPYC 9755).", "r²SCAN+rVV10 single points in our DFT code, with a search for lower electronic states and Bader charges (96 atoms): 585 s on 8 vCPUs (AMD EPYC 9755).", "the phases, bands and saddle relaxed again in r²SCAN, in our DFT code, with steps from PET-MAD (96 atoms): 971 s on 8 vCPUs (AMD EPYC 9755).", "r²SCAN single points in our DFT code, with a search for lower electronic states (96 atoms): 131 s on 8 vCPUs (AMD EPYC 9755).", "the phases, bands and saddle relaxed again in PBEsol, in our DFT code, with steps from PET-MAD (96 atoms): 565 s on 8 vCPUs (AMD EPYC 9755).", "PBEsol single points in our DFT code, with a search for lower electronic states (96 atoms): 77 s on 8 vCPUs (AMD EPYC 9755).", "the phases, bands and saddle relaxed again in LDA, in our DFT code, with steps from PET-MAD (96 atoms): 555 s on 8 vCPUs (AMD EPYC 9755).", "LDA single points in our DFT code, with a search for lower electronic states (96 atoms): 74 s on 8 vCPUs (AMD EPYC 9755).", "HSE06 single points in our DFT code, with a search for lower electronic states (96 atoms): 30 s on one H100."]}